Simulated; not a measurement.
{"formula": "CsAsTeO6", "space_group": "P312", "property": "effective masses", "method": {"name": "r²SCAN without spin–orbit coupling or phonons, as the bare bands' conductivity masses, averaged over each edge's carriers at 300 K", "program": "The DFT code and BoltzTraP2 26.3.1", "known_error": "We have no test on bands as narrow as its holes', whose masses depend strongly on the functional, and whose real carriers often hop as small polarons, while in our tests the electrons' masses of 12 semiconductors were 8% off HSE06's."}, "notes": ["A carrier's mass is the harmonic mean over directions.", "The distance to the next band is the least at one k-point, among the states within 0.1 eV of the edge.", "Coordinates of k are in the reciprocal axes of the conventional cell.", "The remaining notes are on the crystal's structure and ground state.", "The gap in r²SCAN is typically 20 to 30% too narrow, by our tests."], "values": {"electron_mass_mₑ": 0.55, "electron_masses_by_direction_mₑ": {"in the ab plane": 0.45, "along c": 0.97}, "electron_density_of_states_mass_mₑ": 0.56, "effective_density_of_conduction_states_at_300_K_per_cm3": 1.1e+19, "conduction_bottom_at": "Γ", "distance_to_the_next_conduction_band_eV": 2.2, "hole_mass_mₑ": 6.0, "hole_masses_by_direction_mₑ": {"in the ab plane": 5.4, "along c": 7.9}, "hole_density_of_states_mass_mₑ": 7.1, "effective_density_of_valence_states_at_300_K_per_cm3": 4.8e+20, "valence_top_at": "near k = (0.34, 0.31, 0.33)", "distance_to_the_next_valence_band_eV": 0.02}, "structure": {"cell": {"a": 5.029, "c": 6.883}, "sites": [["Cs", "1a", 0, 0, 0], ["As", "1d", "1/3", "2/3", 0.5], ["Te", "1f", "2/3", "1/3", 0.5], ["O", "6l", 0.0131, 0.3902, 0.6551]], "relaxed_in": "r²SCAN", "starting_structure": "a calculated one from the Alexandria database"}, "ground_state": {"method": "r²SCAN", "program": "dft", "energy_above_hull_meV_per_atom": 0, "magnetic_order": "none"}, "run_times": {"this_property": ["r²SCAN single point with band energies, 3 runs (9 atoms, 81 k-points): from 8 s (bands at 1 k-point) to 15 s (bands at 51 k-points) on 4 vCPUs (Intel Xeon), summing to 37 s.", "r²SCAN single point with band energies, 3 runs (9 atoms, 81 k-points): from 6 s to 19 s (both of those: bands at 320 k-points) on 16 vCPUs, summing to 40 s.", "BoltzTraP2, band interpolation and Boltzmann transport (9 atoms, 6 bands, 273 irreducible k-points): 6 s on 4 vCPUs (AMD EPYC).", "Together these used 14 vCPU-minutes."]}}